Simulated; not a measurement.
{"material": "amorphous Zr₀.₇B₀.₃O₁.₃₅N₀.₃₄ on 4H-SiC", "family": "amorphous insulators on GaN and silicon carbide", "design": {"channel": "4H-SiC", "host": "Zr", "guest": "B", "share": 0.3, "nitrogen": 0.2}, "what": "one periodic stack of amorphous Zr₀.₇B₀.₃O₁.₃₅N₀.₃₄ and 4H-SiC(0001), with two interfaces", "formula": "Zr28B12C120H24N16O62Si120", "method": "Quenched from the melt with the learned potential PET-MAD, and partly relaxed in r²SCAN with the channel's inner planes held. The barriers use this stack's line-up, HSE06 edges for the channel, and dielectric-dependent PBE0 edges for the vibrating glass. The channel is two mirrored halves, whose backs are capped with hydrogen and face each other across a gap.", "check_against_measurements": {"summary": "Barriers for holes were compared with 18 photoemission values from three groups, mostly of simple oxides on GaN. A change of insulator within one group's values was 0.63 eV off, against 1.03 eV for predicting no change, but among the metal oxides alone it was hardly better than predicting no change. Barriers for electrons failed the same check (1.6 eV off, no better than no change), and oxynitrides, the interface's own dipole and the other properties are unchecked.", "properties": {"barrier for holes": {"bar": "missed, with an error in a change of 0.63 eV, where 0.5 was allowed and predicting no change gives 1.03", "least_change_taken_as_resolved": "0.65 eV"}}, "failed": {"barrier for electrons": "an error in a change of 1.63 eV, against a bar of 0.50 and 1.60 for predicting no change"}}, "known_limit": "Against 12 measured cases on GaN and SiC, ten of this method's conduction edges were within about 0.8 eV, as often high as low. MgO's was about 3 eV too low, and that of an oxide of Al and Ti 1.5 eV too high. So a change in the barrier for electrons between insulators was no better than predicting none.", "caveats": ["By our own rule, a cell is partly crystallised if its cations' strongest Bragg peak is over half a perfect crystal's. Glassy ones have 0.15 to 0.4 of it, and some lie between.", "The hybrid's gaps of these glasses can miss those of real films by about 2 eV either way. Silica's is 9.9 eV against a measured 8.9 (Afanas'ev and Stesmans, 2000), and MgO's barriers on GaN are 2.3 eV for holes and 0.1 for electrons, against a measured 1.2 and 2.8 (Supardan and colleagues, 2019)."], "quench_ps": 14.1, "partly_crystallised": false, "strongest_bragg_peak_of_the_cations": 0.235, "barriers_ev": {"electrons": -0.23, "holes": 1.751}, "r2scan_gap_at_one_k_point_ev": 2.228, "largest_force_left_ev_angstrom": 0.093, "structure_from_learned_potential": {"lattice_angstrom": [[9.228, 5.328, 0.0], [-9.228, 5.328, 0.0], [0.0, 0.0, 45.093]], "sites_fractional": [["Si", 0.9962, 0.5007, 0.6074], ["Si", 0.164, 0.8349, 0.6068], ["Si", 0.9924, 0.996, 0.606], ["Si", 0.1633, 0.3377, 0.6089], ["Si", 0.3305, 0.6699, 0.6078], ["Si", 0.3255, 0.1686, 0.6071], ["Si", 0.4978, 0.5039, 0.6082], ["Si", 0.6623, 0.8369, 0.6077], ["Si", 0.4948, 0.0056, 0.6069], ["Si", 0.6569, 0.3339, 0.6097], ["Si", 0.8322, 0.6684, 0.6096], ["Si", 0.8268, 0.1666, 0.6075], ["C", 0.1628, 0.667, 0.5936], ["C", 0.3286, 0.0025, 0.5932], ["C", 0.1592, 0.1681, 0.5936], ["C", 0.331, 0.5026, 0.5942], ["C", 0.4957, 0.8369, 0.5939], ["C", 0.4949, 0.3353, 0.594], ["C", 0.6665, 0.6703, 0.5948], ["C", 0.8288, 0.0016, 0.5934], ["C", 0.6627, 0.1706, 0.5938], ["C", 0.8279, 0.5, 0.5951], ["C", 0.996, 0.8315, 0.5934], ["C", 0.9955, 0.3337, 0.5942], ["Si", 0.166, 0.6664, 0.5518], ["Si", 0.3326, 0.0004, 0.5516], ["Si", 0.1655, 0.1673, 0.5519], ["Si", 0.333, 0.5002, 0.5523], ["Si", 0.4992, 0.8338, 0.552], ["Si", 0.4995, 0.3338, 0.5522], ["Si", 0.667, 0.6673, 0.5525], ["Si", 0.8325, 0.0004, 0.5517], ["Si", 0.6661, 0.1678, 0.552], ["Si", 0.832, 0.4999, 0.5526], ["Si", 0.9989, 0.8324, 0.5517], ["Si", 0.9993, 0.3332, 0.5521], ["C", 0.1667, 0.5, 0.538], ["C", 0.3333, 0.8333, 0.538], ["C", 0.1667, 1.0, 0.538], ["C", 0.3333, 0.3333, 0.538], ["C", 0.5, 0.6667, 0.538], ["C", 0.5, 0.1667, 0.538], ["C", 0.6667, 0.5, 0.538], ["C", 0.8333, 0.8333, 0.538], ["C", 0.6667, 1.0, 0.538], ["C", 0.8333, 0.3333, 0.538], ["C", 0.0, 0.6667, 0.538], ["C", 0.0, 0.1667, 0.538], ["Si", 0.1667, 0.5, 0.496], ["Si", 0.3333, 0.8333, 0.496], ["Si", 0.1667, 1.0, 0.496], ["Si", 0.3333, 0.3333, 0.496], ["Si", 0.5, 0.6667, 0.496], ["Si", 0.5, 0.1667, 0.496], ["Si", 0.6667, 0.5, 0.496], ["Si", 0.8333, 0.8333, 0.496], ["Si", 0.6667, 1.0, 0.496], ["Si", 0.8333, 0.3333, 0.496], ["Si", 0.0, 0.6667, 0.496], ["Si", 0.0, 0.1667, 0.496], ["C", 0.1667, 0.6667, 0.4821], ["C", 0.3333, 0.0, 0.4821], ["C", 0.1667, 0.1667, 0.4821], ["C", 0.3333, 0.5, 0.4821], ["C", 0.5, 0.8333, 0.4821], ["C", 0.5, 0.3333, 0.4821], ["C", 0.6667, 0.6667, 0.4821], ["C", 0.8333, 0.0, 0.4821], ["C", 0.6667, 0.1667, 0.4821], ["C", 0.8333, 0.5, 0.4821], ["C", 0.0, 0.8333, 0.4821], ["C", 0.0, 0.3333, 0.4821], ["Si", 0.1667, 0.6667, 0.4402], ["Si", 0.3333, 0.0, 0.4402], ["Si", 0.1667, 0.1667, 0.4402], ["Si", 0.3333, 0.5, 0.4402], ["Si", 0.5, 0.8333, 0.4402], ["Si", 0.5, 0.3333, 0.4402], ["Si", 0.6667, 0.6667, 0.4402], ["Si", 0.8333, 0.0, 0.4402], ["Si", 0.6667, 0.1667, 0.4402], ["Si", 0.8333, 0.5, 0.4402], ["Si", 0.0, 0.8333, 0.4402], ["Si", 0.0, 0.3333, 0.4402], ["C", 1.0, 0.5, 0.4264], ["C", 0.1667, 0.8333, 0.4264], ["C", 0.0, 0.0, 0.4264], ["C", 0.1667, 0.3333, 0.4264], ["C", 0.3333, 0.6667, 0.4264], ["C", 0.3333, 0.1667, 0.4264], ["C", 0.5, 0.5, 0.4264], ["C", 0.6667, 0.8333, 0.4264], ["C", 0.5, 1.0, 0.4264], ["C", 0.6667, 0.3333, 0.4264], ["C", 0.8333, 0.6667, 0.4264], ["C", 0.8333, 0.1667, 0.4264], ["Si", 1.0, 0.5, 0.3844], ["Si", 0.1667, 0.8333, 0.3844], ["Si", 0.0, 0.0, 0.3844], ["Si", 0.1667, 0.3333, 0.3844], ["Si", 0.3333, 0.6667, 0.3844], ["Si", 0.3333, 0.1667, 0.3844], ["Si", 0.5, 0.5, 0.3844], ["Si", 0.6667, 0.8333, 0.3844], ["Si", 0.5, 1.0, 0.3844], ["Si", 0.6667, 0.3333, 0.3844], ["Si", 0.8333, 0.6667, 0.3844], ["Si", 0.8333, 0.1667, 0.3844], ["C", 0.1667, 0.6667, 0.3704], ["C", 0.3333, 0.0, 0.3704], ["C", 0.1667, 0.1667, 0.3704], ["C", 0.3333, 0.5, 0.3704], ["C", 0.5, 0.8333, 0.3704], ["C", 0.5, 0.3333, 0.3704], ["C", 0.6667, 0.6667, 0.3704], ["C", 0.8333, 0.0, 0.3704], ["C", 0.6667, 0.1667, 0.3704], ["C", 0.8333, 0.5, 0.3704], ["C", 0.0, 0.8333, 0.3704], ["C", 0.0, 0.3333, 0.3704], ["H", 0.1667, 0.6667, 0.3467], ["H", 0.3333, 0.0, 0.3467], ["H", 0.1667, 0.1667, 0.3467], ["H", 0.3333, 0.5, 0.3467], ["H", 0.5, 0.8333, 0.3467], ["H", 0.5, 0.3333, 0.3467], ["H", 0.6667, 0.6667, 0.3467], ["H", 0.8333, 0.0, 0.3467], ["H", 0.6667, 0.1667, 0.3467], ["H", 0.8333, 0.5, 0.3467], ["H", 0.0, 0.8333, 0.3467], ["H", 0.0, 0.3333, 0.3467], ["Si", 0.0047, 0.5061, 0.9996], ["Si", 0.1685, 0.8376, 0.0007], ["Si", 0.0063, 0.0068, 0.0011], ["Si", 0.1739, 0.3391, 0.9987], ["Si", 0.3357, 0.6717, 0.0012], ["Si", 0.3376, 0.168, 0.9994], ["Si", 0.5041, 0.5032, 0.9983], ["Si", 0.6718, 0.8384, 0.999], ["Si", 0.5013, 0.0005, 0.001], ["Si", 0.6687, 0.3311, 0.999], ["Si", 0.8332, 0.6658, 0.9997], ["Si", 0.8355, 0.1737, 0.0007], ["C", 0.169, 0.6709, 0.0145], ["C", 0.3352, 0.0019, 0.0145], ["C", 0.172, 0.1716, 0.014], ["C", 0.3382, 0.5039, 0.0137], ["C", 0.505, 0.8359, 0.0139], ["C", 0.5043, 0.3365, 0.0128], ["C", 0.6691, 0.6697, 0.013], ["C", 0.8372, 0.0056, 0.0134], ["C", 0.6679, 0.1679, 0.0147], ["C", 0.8343, 0.5002, 0.0134], ["C", 0.9989, 0.835, 0.0137], ["C", 0.0053, 0.3384, 0.013], ["Si", 0.1669, 0.6672, 0.056], ["Si", 0.3336, 0.0004, 0.0559], ["Si", 0.1678, 0.1678, 0.0557], ["Si", 0.3342, 0.5002, 0.0555], ["Si", 0.5011, 0.8336, 0.0558], ["Si", 0.5009, 0.334, 0.0552], ["Si", 0.6667, 0.6669, 0.0554], ["Si", 0.8338, 0.0009, 0.0557], ["Si", 0.6667, 0.1672, 0.0561], ["Si", 0.8332, 0.4998, 0.0555], ["Si", 0.9995, 0.8333, 0.0558], ["Si", 0.0013, 0.3344, 0.0553], ["C", 0.1667, 0.5, 0.0697], ["C", 0.3333, 0.8333, 0.0697], ["C", 0.1667, 1.0, 0.0697], ["C", 0.3333, 0.3333, 0.0697], ["C", 0.5, 0.6667, 0.0697], ["C", 0.5, 0.1667, 0.0697], ["C", 0.6667, 0.5, 0.0697], ["C", 0.8333, 0.8333, 0.0697], ["C", 0.6667, 1.0, 0.0697], ["C", 0.8333, 0.3333, 0.0697], ["C", 0.0, 0.6667, 0.0697], ["C", 0.0, 0.1667, 0.0697], ["Si", 0.1667, 0.5, 0.1117], ["Si", 0.3333, 0.8333, 0.1117], ["Si", 0.1667, 1.0, 0.1117], ["Si", 0.3333, 0.3333, 0.1117], ["Si", 0.5, 0.6667, 0.1117], ["Si", 0.5, 0.1667, 0.1117], ["Si", 0.6667, 0.5, 0.1117], ["Si", 0.8333, 0.8333, 0.1117], ["Si", 0.6667, 1.0, 0.1117], ["Si", 0.8333, 0.3333, 0.1117], ["Si", 0.0, 0.6667, 0.1117], ["Si", 0.0, 0.1667, 0.1117], ["C", 0.1667, 0.6667, 0.1257], ["C", 0.3333, 0.0, 0.1257], ["C", 0.1667, 0.1667, 0.1257], ["C", 0.3333, 0.5, 0.1257], ["C", 0.5, 0.8333, 0.1257], ["C", 0.5, 0.3333, 0.1257], ["C", 0.6667, 0.6667, 0.1257], ["C", 0.8333, 0.0, 0.1257], ["C", 0.6667, 0.1667, 0.1257], ["C", 0.8333, 0.5, 0.1257], ["C", 0.0, 0.8333, 0.1257], ["C", 0.0, 0.3333, 0.1257], ["Si", 0.1667, 0.6667, 0.1675], ["Si", 0.3333, 0.0, 0.1675], ["Si", 0.1667, 0.1667, 0.1675], ["Si", 0.3333, 0.5, 0.1675], ["Si", 0.5, 0.8333, 0.1675], ["Si", 0.5, 0.3333, 0.1675], ["Si", 0.6667, 0.6667, 0.1675], ["Si", 0.8333, 0.0, 0.1675], ["Si", 0.6667, 0.1667, 0.1675], ["Si", 0.8333, 0.5, 0.1675], ["Si", 0.0, 0.8333, 0.1675], ["Si", 0.0, 0.3333, 0.1675], ["C", 1.0, 0.5, 0.1814], ["C", 0.1667, 0.8333, 0.1814], ["C", 0.0, 0.0, 0.1814], ["C", 0.1667, 0.3333, 0.1814], ["C", 0.3333, 0.6667, 0.1814], ["C", 0.3333, 0.1667, 0.1814], ["C", 0.5, 0.5, 0.1814], ["C", 0.6667, 0.8333, 0.1814], ["C", 0.5, 1.0, 0.1814], ["C", 0.6667, 0.3333, 0.1814], ["C", 0.8333, 0.6667, 0.1814], ["C", 0.8333, 0.1667, 0.1814], ["Si", 1.0, 0.5, 0.2233], ["Si", 0.1667, 0.8333, 0.2233], ["Si", 0.0, 0.0, 0.2233], ["Si", 0.1667, 0.3333, 0.2233], ["Si", 0.3333, 0.6667, 0.2233], ["Si", 0.3333, 0.1667, 0.2233], ["Si", 0.5, 0.5, 0.2233], ["Si", 0.6667, 0.8333, 0.2233], ["Si", 0.5, 1.0, 0.2233], ["Si", 0.6667, 0.3333, 0.2233], ["Si", 0.8333, 0.6667, 0.2233], ["Si", 0.8333, 0.1667, 0.2233], ["C", 0.1667, 0.6667, 0.2373], ["C", 0.3333, 0.0, 0.2373], ["C", 0.1667, 0.1667, 0.2373], ["C", 0.3333, 0.5, 0.2373], ["C", 0.5, 0.8333, 0.2373], ["C", 0.5, 0.3333, 0.2373], ["C", 0.6667, 0.6667, 0.2373], ["C", 0.8333, 0.0, 0.2373], ["C", 0.6667, 0.1667, 0.2373], ["C", 0.8333, 0.5, 0.2373], ["C", 0.0, 0.8333, 0.2373], ["C", 0.0, 0.3333, 0.2373], ["H", 0.1667, 0.6667, 0.2611], ["H", 0.3333, 0.0, 0.2611], ["H", 0.1667, 0.1667, 0.2611], ["H", 0.3333, 0.5, 0.2611], ["H", 0.5, 0.8333, 0.2611], ["H", 0.5, 0.3333, 0.2611], ["H", 0.6667, 0.6667, 0.2611], ["H", 0.8333, 0.0, 0.2611], ["H", 0.6667, 0.1667, 0.2611], ["H", 0.8333, 0.5, 0.2611], ["H", 0.0, 0.8333, 0.2611], ["H", 0.0, 0.3333, 0.2611], ["O", 0.8055, 0.4879, 0.6984], ["O", 0.3192, 0.134, 0.9039], ["Zr", 0.3196, 0.3836, 0.7286], ["O", 0.9486, 0.8244, 0.9142], ["Zr", 0.8539, 0.9309, 0.9327], ["O", 0.5912, 0.8313, 0.7045], ["O", 0.9944, 0.1227, 0.9122], ["B", 0.4898, 0.6321, 0.7725], ["O", 0.2638, 0.899, 0.7533], ["O", 0.3194, 0.0986, 0.7973], ["Zr", 0.6678, 0.4989, 0.9324], ["N", 0.861, 0.9605, 0.7069], ["O", 0.131, 0.6787, 0.6957], ["O", 0.4241, 0.947, 0.695], ["Zr", 0.2999, 0.6043, 0.8316], ["O", 0.26, 0.1882, 0.7535], ["O", 0.1221, 0.4793, 0.8041], ["O", 0.4472, 0.3311, 0.699], ["N", 0.7546, 0.9068, 0.8883], ["B", 0.1684, 0.7788, 0.7707], ["B", 0.1962, 0.5336, 0.7747], ["O", 0.4049, 0.7038, 0.9048], ["O", 0.6229, 0.2591, 0.7654], ["Zr", 0.6211, 0.9751, 0.6717], ["Zr", 0.1221, 0.9699, 0.8249], ["O", 0.1537, 0.173, 0.8022], ["B", 0.6205, 0.0768, 0.8349], ["O", 0.1896, 0.7174, 0.9118], ["O", 0.704, 0.6905, 0.6989], ["Zr", 0.8197, 0.3405, 0.6699], ["O", 0.8571, 0.5168, 0.9092], ["O", 0.1544, 0.8348, 0.9648], ["O", 0.7302, 0.1605, 0.6982], ["N", 0.1682, 0.6447, 0.7586], ["Zr", 0.9059, 0.1866, 0.7233], ["O", 0.0069, 0.5233, 0.9636], ["O", 0.3355, 0.6744, 0.965], ["Zr", 0.7938, 0.3509, 0.8796], ["O", 0.2577, 0.9411, 0.8505], ["N", 0.1732, 0.0065, 0.6938], ["Zr", 0.1243, 0.1473, 0.6658], ["O", 0.318, 0.5627, 0.7083], ["O", 0.6937, 0.8511, 0.9626], ["N", 0.5698, 0.0172, 0.8091], ["Zr", 0.0227, 0.6805, 0.9368], ["O", 0.6192, 0.7542, 0.7773], ["B", 0.4253, 0.2473, 0.8888], ["N", 0.1942, 0.3487, 0.9605], ["O", 0.9965, 0.4934, 0.6446], ["Zr", 0.185, 0.5191, 0.6721], ["O", 0.8091, 0.1624, 0.6443], ["Zr", 0.0004, 0.2485, 0.7897], ["Zr", 0.3637, 0.788, 0.7247], ["B", 0.1688, 0.7965, 0.8545], ["O", 0.5124, 0.5163, 0.6442], ["O", 0.0195, 0.7472, 0.8538], ["O", 0.0172, 0.0091, 0.8579], ["Zr", 0.0286, 0.7851, 0.6766], ["O", 0.9781, 0.7627, 0.7253], ["O", 0.4998, 0.0002, 0.965], ["B", 0.3251, 0.3787, 0.8746], ["O", 0.5642, 0.3074, 0.9005], ["N", 0.1602, 0.3439, 0.6472], ["O", 0.0165, 0.0215, 0.964], ["Zr", 0.9115, 0.117, 0.87], ["N", 0.0801, 0.7888, 0.7939], ["O", 0.1602, 0.8317, 0.643], ["N", 0.5163, 0.5133, 0.9593], ["O", 0.5223, 0.7676, 0.8414], ["Zr", 0.3544, 0.5346, 0.9397], ["O", 0.5117, 0.9204, 0.7518], ["Zr", 0.6325, 0.5051, 0.6763], ["O", 0.1757, 0.4063, 0.7593], ["Zr", 0.3975, 0.1193, 0.6778], ["O", 0.4258, 0.9303, 0.9068], ["O", 0.9584, 0.3231, 0.8709], ["O", 0.7238, 0.1996, 0.919], ["O", 0.802, 0.4644, 0.8426], ["O", 0.3961, 0.3086, 0.8649], ["B", 0.7694, 0.3465, 0.7666], ["O", 0.6576, 0.8542, 0.6434], ["B", 0.2519, 0.1646, 0.7834], ["O", 0.2204, 0.7031, 0.8535], ["B", 0.7523, 0.2398, 0.9481], ["N", 0.309, 0.1634, 0.6446], ["O", 0.3653, 0.6244, 0.7862], ["Zr", 0.562, 0.8869, 0.8799], ["N", 0.6495, 0.3384, 0.6486], ["Zr", 0.7015, 0.873, 0.8125], ["O", 0.9602, 0.0957, 0.7589], ["O", 0.3215, 0.6688, 0.6441], ["B", 0.3324, 0.7819, 0.9102], ["Zr", 0.8821, 0.6241, 0.8122], ["O", 0.8431, 0.6687, 0.6468], ["O", 0.8304, 0.4993, 0.7715], ["Zr", 0.8378, 0.7626, 0.874], ["Zr", 0.0425, 0.9794, 0.7303], ["O", 0.9945, 0.3977, 0.7027], ["O", 0.6663, 0.6134, 0.8969], ["N", 0.3391, 0.1604, 0.9615], ["N", 0.6721, 0.1072, 0.8627], ["Zr", 0.9741, 0.5564, 0.7299], ["N", 0.8072, 0.7632, 0.8252], ["O", 0.8706, 0.0898, 0.8202], ["N", 0.8731, 0.3001, 0.7597], ["O", 0.2879, 0.4469, 0.8542], ["N", 0.6733, 0.3123, 0.9598], ["Zr", 0.4742, 0.1217, 0.9353], ["Zr", 0.4726, 0.0552, 0.7742], ["O", 0.9821, 0.9797, 0.6424], ["O", 0.2952, 0.3778, 0.9043], ["O", 0.8257, 0.1855, 0.9641], ["O", 0.4937, 0.0205, 0.6434], ["Zr", 0.1918, 0.1873, 0.9357], ["B", 0.7208, 0.8242, 0.7042], ["O", 0.1141, 0.2282, 0.7085], ["O", 0.8288, 0.6538, 0.9623], ["O", 0.4746, 0.5213, 0.7559]]}, "structure_after_r2scan": {"lattice_angstrom": [[9.228, 5.328, 0.0], [-9.228, 5.328, 0.0], [0.0, 0.0, 45.093]], "sites_fractional": [["Si", 0.9964, 0.4978, 0.6073], ["Si", 0.1654, 0.8328, 0.6064], ["Si", 0.9933, 0.9935, 0.6062], ["Si", 0.1635, 0.3353, 0.6086], ["Si", 0.3309, 0.6672, 0.6077], ["Si", 0.328, 0.1662, 0.607], ["Si", 0.4984, 0.5011, 0.6081], ["Si", 0.663, 0.8341, 0.6077], ["Si", 0.4957, 0.0026, 0.6072], ["Si", 0.6595, 0.3321, 0.6095], ["Si", 0.8331, 0.666, 0.6091], ["Si", 0.8271, 0.1636, 0.6073], ["C", 0.1633, 0.6645, 0.5937], ["C", 0.3303, 0.0002, 0.5932], ["C", 0.1606, 0.1658, 0.5939], ["C", 0.3318, 0.5006, 0.5943], ["C", 0.4962, 0.8344, 0.594], ["C", 0.4963, 0.3335, 0.594], ["C", 0.6668, 0.668, 0.5948], ["C", 0.8299, 0.9991, 0.5935], ["C", 0.663, 0.1676, 0.5939], ["C", 0.8294, 0.4983, 0.5949], ["C", 0.9973, 0.83, 0.5933], ["C", 0.9956, 0.3314, 0.594], ["Si", 0.1659, 0.666, 0.5518], ["Si", 0.3331, 0.0001, 0.5516], ["Si", 0.1656, 0.1669, 0.552], ["Si", 0.3331, 0.4998, 0.5522], ["Si", 0.4992, 0.8334, 0.552], ["Si", 0.4997, 0.3333, 0.5522], ["Si", 0.6671, 0.667, 0.5524], ["Si", 0.8327, 1.0, 0.5517], ["Si", 0.666, 0.1672, 0.552], ["Si", 0.8323, 0.4995, 0.5524], ["Si", 0.9991, 0.8322, 0.5517], ["Si", 0.9992, 0.3327, 0.552], ["C", 0.1667, 0.5, 0.538], ["C", 0.3333, 0.8333, 0.538], ["C", 0.1667, 1.0, 0.538], ["C", 0.3333, 0.3333, 0.538], ["C", 0.5, 0.6667, 0.538], ["C", 0.5, 0.1667, 0.538], ["C", 0.6667, 0.5, 0.538], ["C", 0.8333, 0.8333, 0.538], ["C", 0.6667, 1.0, 0.538], ["C", 0.8333, 0.3333, 0.538], ["C", 0.0, 0.6667, 0.538], ["C", 0.0, 0.1667, 0.538], ["Si", 0.1667, 0.5, 0.496], ["Si", 0.3333, 0.8333, 0.496], ["Si", 0.1667, 1.0, 0.496], ["Si", 0.3333, 0.3333, 0.496], ["Si", 0.5, 0.6667, 0.496], ["Si", 0.5, 0.1667, 0.496], ["Si", 0.6667, 0.5, 0.496], ["Si", 0.8333, 0.8333, 0.496], ["Si", 0.6667, 1.0, 0.496], ["Si", 0.8333, 0.3333, 0.496], ["Si", 0.0, 0.6667, 0.496], ["Si", 0.0, 0.1667, 0.496], ["C", 0.1667, 0.6667, 0.4821], ["C", 0.3333, 0.0, 0.4821], ["C", 0.1667, 0.1667, 0.4821], ["C", 0.3333, 0.5, 0.4821], ["C", 0.5, 0.8333, 0.4821], ["C", 0.5, 0.3333, 0.4821], ["C", 0.6667, 0.6667, 0.4821], ["C", 0.8333, 0.0, 0.4821], ["C", 0.6667, 0.1667, 0.4821], ["C", 0.8333, 0.5, 0.4821], ["C", 0.0, 0.8333, 0.4821], ["C", 0.0, 0.3333, 0.4821], ["Si", 0.1667, 0.6667, 0.4402], ["Si", 0.3333, 0.0, 0.4402], ["Si", 0.1667, 0.1667, 0.4402], ["Si", 0.3333, 0.5, 0.4402], ["Si", 0.5, 0.8333, 0.4402], ["Si", 0.5, 0.3333, 0.4402], ["Si", 0.6667, 0.6667, 0.4402], ["Si", 0.8333, 0.0, 0.4402], ["Si", 0.6667, 0.1667, 0.4402], ["Si", 0.8333, 0.5, 0.4402], ["Si", 0.0, 0.8333, 0.4402], ["Si", 0.0, 0.3333, 0.4402], ["C", 1.0, 0.5, 0.4264], ["C", 0.1667, 0.8333, 0.4264], ["C", 0.0, 0.0, 0.4264], ["C", 0.1667, 0.3333, 0.4264], ["C", 0.3333, 0.6667, 0.4264], ["C", 0.3333, 0.1667, 0.4264], ["C", 0.5, 0.5, 0.4264], ["C", 0.6667, 0.8333, 0.4264], ["C", 0.5, 1.0, 0.4264], ["C", 0.6667, 0.3333, 0.4264], ["C", 0.8333, 0.6667, 0.4264], ["C", 0.8333, 0.1667, 0.4264], ["Si", 1.0, 0.5, 0.3844], ["Si", 0.1667, 0.8333, 0.3844], ["Si", 0.0, 0.0, 0.3844], ["Si", 0.1667, 0.3333, 0.3844], ["Si", 0.3333, 0.6667, 0.3844], ["Si", 0.3333, 0.1667, 0.3844], ["Si", 0.5, 0.5, 0.3844], ["Si", 0.6667, 0.8333, 0.3844], ["Si", 0.5, 1.0, 0.3844], ["Si", 0.6667, 0.3333, 0.3844], ["Si", 0.8333, 0.6667, 0.3844], ["Si", 0.8333, 0.1667, 0.3844], ["C", 0.1667, 0.6667, 0.3704], ["C", 0.3333, 0.0, 0.3704], ["C", 0.1667, 0.1667, 0.3704], ["C", 0.3333, 0.5, 0.3704], ["C", 0.5, 0.8333, 0.3704], ["C", 0.5, 0.3333, 0.3704], ["C", 0.6667, 0.6667, 0.3704], ["C", 0.8333, 0.0, 0.3704], ["C", 0.6667, 0.1667, 0.3704], ["C", 0.8333, 0.5, 0.3704], ["C", 0.0, 0.8333, 0.3704], ["C", 0.0, 0.3333, 0.3704], ["H", 0.1667, 0.6667, 0.3467], ["H", 0.3333, 0.0, 0.3467], ["H", 0.1667, 0.1667, 0.3467], ["H", 0.3333, 0.5, 0.3467], ["H", 0.5, 0.8333, 0.3467], ["H", 0.5, 0.3333, 0.3467], ["H", 0.6667, 0.6667, 0.3467], ["H", 0.8333, 0.0, 0.3467], ["H", 0.6667, 0.1667, 0.3467], ["H", 0.8333, 0.5, 0.3467], ["H", 0.0, 0.8333, 0.3467], ["H", 0.0, 0.3333, 0.3467], ["Si", 0.0042, 0.5019, 1.0], ["Si", 0.1683, 0.8331, 0.0004], ["Si", 0.0059, 0.0032, 0.0013], ["Si", 0.173, 0.3353, 0.9987], ["Si", 0.3358, 0.668, 0.001], ["Si", 0.3378, 0.1645, 0.9996], ["Si", 0.5047, 0.5002, 0.9986], ["Si", 0.6722, 0.8355, 0.9992], ["Si", 0.5012, 0.9968, 0.0015], ["Si", 0.6684, 0.3274, 0.9993], ["Si", 0.8333, 0.6631, 0.9997], ["Si", 0.8352, 0.1706, 0.001], ["C", 0.1692, 0.6676, 0.0145], ["C", 0.3346, 0.998, 0.0145], ["C", 0.1718, 0.1683, 0.0139], ["C", 0.3379, 0.5008, 0.0137], ["C", 0.5047, 0.8324, 0.014], ["C", 0.504, 0.3335, 0.013], ["C", 0.6696, 0.6674, 0.0131], ["C", 0.8374, 0.0031, 0.0134], ["C", 0.6676, 0.1647, 0.015], ["C", 0.8342, 0.4977, 0.0134], ["C", 0.9995, 0.8321, 0.0135], ["C", 0.005, 0.3351, 0.0132], ["Si", 0.167, 0.6668, 0.0559], ["Si", 0.3332, 0.9995, 0.0559], ["Si", 0.1678, 0.1674, 0.0557], ["Si", 0.3342, 0.4998, 0.0555], ["Si", 0.501, 0.833, 0.0558], ["Si", 0.5008, 0.3334, 0.0553], ["Si", 0.6668, 0.6665, 0.0554], ["Si", 0.8337, 0.0005, 0.0557], ["Si", 0.6666, 0.1666, 0.0562], ["Si", 0.833, 0.4993, 0.0555], ["Si", 0.9995, 0.8327, 0.0557], ["Si", 0.0014, 0.3339, 0.0555], ["C", 0.1667, 0.5, 0.0697], ["C", 0.3333, 0.8333, 0.0697], ["C", 0.1667, 1.0, 0.0697], ["C", 0.3333, 0.3333, 0.0697], ["C", 0.5, 0.6667, 0.0697], ["C", 0.5, 0.1667, 0.0697], ["C", 0.6667, 0.5, 0.0697], ["C", 0.8333, 0.8333, 0.0697], ["C", 0.6667, 1.0, 0.0697], ["C", 0.8333, 0.3333, 0.0697], ["C", 0.0, 0.6667, 0.0697], ["C", 0.0, 0.1667, 0.0697], ["Si", 0.1667, 0.5, 0.1117], ["Si", 0.3333, 0.8333, 0.1117], ["Si", 0.1667, 1.0, 0.1117], ["Si", 0.3333, 0.3333, 0.1117], ["Si", 0.5, 0.6667, 0.1117], ["Si", 0.5, 0.1667, 0.1117], ["Si", 0.6667, 0.5, 0.1117], ["Si", 0.8333, 0.8333, 0.1117], ["Si", 0.6667, 1.0, 0.1117], ["Si", 0.8333, 0.3333, 0.1117], ["Si", 0.0, 0.6667, 0.1117], ["Si", 0.0, 0.1667, 0.1117], ["C", 0.1667, 0.6667, 0.1257], ["C", 0.3333, 0.0, 0.1257], ["C", 0.1667, 0.1667, 0.1257], ["C", 0.3333, 0.5, 0.1257], ["C", 0.5, 0.8333, 0.1257], ["C", 0.5, 0.3333, 0.1257], ["C", 0.6667, 0.6667, 0.1257], ["C", 0.8333, 0.0, 0.1257], ["C", 0.6667, 0.1667, 0.1257], ["C", 0.8333, 0.5, 0.1257], ["C", 0.0, 0.8333, 0.1257], ["C", 0.0, 0.3333, 0.1257], ["Si", 0.1667, 0.6667, 0.1675], ["Si", 0.3333, 0.0, 0.1675], ["Si", 0.1667, 0.1667, 0.1675], ["Si", 0.3333, 0.5, 0.1675], ["Si", 0.5, 0.8333, 0.1675], ["Si", 0.5, 0.3333, 0.1675], ["Si", 0.6667, 0.6667, 0.1675], ["Si", 0.8333, 0.0, 0.1675], ["Si", 0.6667, 0.1667, 0.1675], ["Si", 0.8333, 0.5, 0.1675], ["Si", 0.0, 0.8333, 0.1675], ["Si", 0.0, 0.3333, 0.1675], ["C", 1.0, 0.5, 0.1814], ["C", 0.1667, 0.8333, 0.1814], ["C", 0.0, 0.0, 0.1814], ["C", 0.1667, 0.3333, 0.1814], ["C", 0.3333, 0.6667, 0.1814], ["C", 0.3333, 0.1667, 0.1814], ["C", 0.5, 0.5, 0.1814], ["C", 0.6667, 0.8333, 0.1814], ["C", 0.5, 1.0, 0.1814], ["C", 0.6667, 0.3333, 0.1814], ["C", 0.8333, 0.6667, 0.1814], ["C", 0.8333, 0.1667, 0.1814], ["Si", 1.0, 0.5, 0.2233], ["Si", 0.1667, 0.8333, 0.2233], ["Si", 0.0, 0.0, 0.2233], ["Si", 0.1667, 0.3333, 0.2233], ["Si", 0.3333, 0.6667, 0.2233], ["Si", 0.3333, 0.1667, 0.2233], ["Si", 0.5, 0.5, 0.2233], ["Si", 0.6667, 0.8333, 0.2233], ["Si", 0.5, 1.0, 0.2233], ["Si", 0.6667, 0.3333, 0.2233], ["Si", 0.8333, 0.6667, 0.2233], ["Si", 0.8333, 0.1667, 0.2233], ["C", 0.1667, 0.6667, 0.2373], ["C", 0.3333, 0.0, 0.2373], ["C", 0.1667, 0.1667, 0.2373], ["C", 0.3333, 0.5, 0.2373], ["C", 0.5, 0.8333, 0.2373], ["C", 0.5, 0.3333, 0.2373], ["C", 0.6667, 0.6667, 0.2373], ["C", 0.8333, 0.0, 0.2373], ["C", 0.6667, 0.1667, 0.2373], ["C", 0.8333, 0.5, 0.2373], ["C", 0.0, 0.8333, 0.2373], ["C", 0.0, 0.3333, 0.2373], ["H", 0.1667, 0.6667, 0.2611], ["H", 0.3333, 0.0, 0.2611], ["H", 0.1667, 0.1667, 0.2611], ["H", 0.3333, 0.5, 0.2611], ["H", 0.5, 0.8333, 0.2611], ["H", 0.5, 0.3333, 0.2611], ["H", 0.6667, 0.6667, 0.2611], ["H", 0.8333, 0.0, 0.2611], ["H", 0.6667, 0.1667, 0.2611], ["H", 0.8333, 0.5, 0.2611], ["H", 0.0, 0.8333, 0.2611], ["H", 0.0, 0.3333, 0.2611], ["O", 0.7988, 0.4733, 0.6994], ["O", 0.3119, 0.1164, 0.9042], ["Zr", 0.3232, 0.3733, 0.7289], ["O", 0.9517, 0.8047, 0.9134], ["Zr", 0.8553, 0.9056, 0.9335], ["O", 0.5943, 0.8231, 0.7044], ["O", 0.9966, 0.0999, 0.9116], ["B", 0.5452, 0.6325, 0.7708], ["O", 0.2651, 0.8774, 0.7538], ["O", 0.3227, 0.0781, 0.7973], ["Zr", 0.6638, 0.4847, 0.933], ["N", 0.8634, 0.9516, 0.7072], ["O", 0.1277, 0.6713, 0.6948], ["O", 0.43, 0.9392, 0.6968], ["Zr", 0.3191, 0.5911, 0.83], ["O", 0.2705, 0.1826, 0.7547], ["O", 0.1344, 0.4612, 0.8023], ["O", 0.4461, 0.3194, 0.6987], ["N", 0.7578, 0.8872, 0.8903], ["B", 0.1653, 0.7585, 0.771], ["B", 0.1572, 0.4964, 0.7719], ["O", 0.397, 0.6892, 0.9052], ["O", 0.6229, 0.2335, 0.7648], ["Zr", 0.6236, 0.9678, 0.672], ["Zr", 0.1252, 0.9473, 0.8247], ["O", 0.1579, 0.1529, 0.8032], ["B", 0.623, 0.0556, 0.8358], ["O", 0.1826, 0.7059, 0.9093], ["O", 0.7079, 0.6831, 0.6978], ["Zr", 0.8227, 0.331, 0.6702], ["O", 0.8549, 0.4995, 0.909], ["O", 0.1538, 0.8248, 0.9643], ["O", 0.7371, 0.151, 0.699], ["N", 0.1645, 0.624, 0.7587], ["Zr", 0.9119, 0.1801, 0.7244], ["O", 0.0052, 0.5141, 0.9639], ["O", 0.3359, 0.6663, 0.9648], ["Zr", 0.7967, 0.3306, 0.8803], ["O", 0.2535, 0.9098, 0.8503], ["N", 0.176, 0.9992, 0.6935], ["Zr", 0.1336, 0.1476, 0.6651], ["O", 0.3178, 0.5523, 0.7078], ["O", 0.6948, 0.8455, 0.9627], ["N", 0.5671, 0.9925, 0.8103], ["Zr", 0.0223, 0.6682, 0.9366], ["O", 0.682, 0.7499, 0.7696], ["B", 0.4188, 0.2289, 0.889], ["N", 0.1934, 0.3415, 0.9605], ["O", 0.9958, 0.4868, 0.6446], ["Zr", 0.1853, 0.5146, 0.6718], ["O", 0.8098, 0.1576, 0.6442], ["Zr", 0.9953, 0.2152, 0.7919], ["Zr", 0.3666, 0.771, 0.7246], ["B", 0.1622, 0.7634, 0.8529], ["O", 0.5112, 0.5087, 0.6442], ["O", 0.0133, 0.7192, 0.8518], ["O", 0.0081, 0.9756, 0.8567], ["Zr", 0.0292, 0.7827, 0.6748], ["O", 0.9756, 0.7545, 0.7238], ["O", 0.4999, 0.9942, 0.9655], ["B", 0.3257, 0.3645, 0.8746], ["O", 0.5572, 0.2908, 0.9007], ["N", 0.1584, 0.3391, 0.6471], ["O", 0.0176, 0.0145, 0.9642], ["Zr", 0.9092, 0.0899, 0.8704], ["N", 0.0741, 0.7689, 0.7931], ["O", 0.1661, 0.8304, 0.6427], ["N", 0.5168, 0.5058, 0.9596], ["O", 0.5248, 0.756, 0.8458], ["Zr", 0.3538, 0.5254, 0.9398], ["O", 0.5043, 0.8792, 0.7554], ["Zr", 0.6302, 0.4943, 0.6758], ["O", 0.1694, 0.3889, 0.757], ["Zr", 0.3942, 0.105, 0.6782], ["O", 0.4219, 0.9173, 0.9076], ["O", 0.958, 0.2978, 0.8714], ["O", 0.7188, 0.1875, 0.9196], ["O", 0.7999, 0.4343, 0.8416], ["O", 0.3887, 0.2873, 0.8647], ["B", 0.7698, 0.3198, 0.767], ["O", 0.6587, 0.8487, 0.6435], ["B", 0.2581, 0.1487, 0.784], ["O", 0.2118, 0.67, 0.8499], ["B", 0.749, 0.2323, 0.9486], ["N", 0.3157, 0.1605, 0.6446], ["O", 0.4649, 0.6404, 0.7948], ["Zr", 0.5658, 0.8722, 0.883], ["N", 0.6578, 0.3373, 0.6484], ["Zr", 0.6831, 0.8304, 0.8101], ["O", 0.9726, 0.084, 0.7588], ["O", 0.3215, 0.6636, 0.6441], ["B", 0.3259, 0.7693, 0.9095], ["Zr", 0.8719, 0.596, 0.8124], ["O", 0.8457, 0.6654, 0.6462], ["O", 0.8312, 0.4733, 0.7706], ["Zr", 0.8354, 0.7413, 0.8738], ["Zr", 0.0428, 0.9712, 0.7298], ["O", 0.9943, 0.3914, 0.7036], ["O", 0.6641, 0.5974, 0.8973], ["N", 0.3406, 0.1548, 0.9616], ["N", 0.6766, 0.0872, 0.8634], ["Zr", 0.9679, 0.5579, 0.7284], ["N", 0.7836, 0.7205, 0.8265], ["O", 0.8604, 0.0516, 0.8196], ["N", 0.8682, 0.2649, 0.7633], ["O", 0.2871, 0.4316, 0.8543], ["N", 0.671, 0.3054, 0.9601], ["Zr", 0.4697, 0.1083, 0.9354], ["Zr", 0.4748, 0.0302, 0.7752], ["O", 0.9874, 0.9775, 0.6428], ["O", 0.3011, 0.3677, 0.9046], ["O", 0.8265, 0.1839, 0.9646], ["O", 0.4942, 0.0139, 0.6442], ["Zr", 0.1903, 0.1774, 0.9362], ["B", 0.7241, 0.8154, 0.7041], ["O", 0.1179, 0.2155, 0.7083], ["O", 0.8283, 0.6513, 0.9619], ["O", 0.488, 0.5161, 0.7528]]}, "definitions": "The barrier for holes is the channel's valence edge less the insulator's, and that for electrons is the insulator's conduction edge less the channel's. By our own rule, the glass's valence edge passes over one filled level for every 20 anions, which in oxides usually puts it 0.2 to 0.7 eV under the highest, and with nitrogen can put it further. Its conduction edge passes over up to as many empty levels that are spread over fewer than ten atoms.", "run_times": ["r²SCAN and HSE06 on the channel's crystal (8 atoms): 8 s on 16 vCPUs (Intel Xeon).", "melt, quench and vibrations of the glass with PET-MAD, 6 runs (107 atoms): 848 to 1,834 s each on 4 vCPUs (AMD EPYC, Intel Xeon).", "r²SCAN relaxation of the glass in the DFT code, 6 runs (107 atoms): 286 to 743 s each on 16 vCPUs (Intel Xeon).", "levels of the glass in the DFT code, once with HSE06 and twice with dielectric-dependent PBE0, 6 runs (107 atoms): 267 to 460 s each on 16 vCPUs (Intel Xeon).", "melt and quench of the insulator on the channel with PET-MAD, 10 runs (286 atoms): 586 to 2,228 s each on 16 vCPUs (AMD EPYC, Intel Xeon).", "r²SCAN relaxation of the stack in the DFT code, 10 runs (382 atoms): 258 to 573 s each on 16 vCPUs (Intel Xeon)."]}